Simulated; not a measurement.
{"formula": "MnAlGe", "space_group": "Amm2", "property": "altermagnetism and spin splitting", "method": {"name": "r²SCAN", "program": "dft", "known_error": "Its classing of a given order agreed with a second analysis for all 137 antiferromagnets in our tests, so it is as sure as the calculated order and structure."}, "notes": ["The remaining notes are on the crystal's structure and ground state.", "r²SCAN can give a metal moments that are too large, or that the real one lacks, and can choose the wrong order."], "caution": "The crystal's structure or ground state is in some doubt; see the notes after the results.", "values": {"is_altermagnet": false, "largest_spin_moment_within_a_sphere_μB": 2.51, "best_other_order_less_best_altermagnet_meV_per_magnetic_atom": -327}, "measured": ["Measured on MnAlGe (P4/nmm): ordered moment 1.4 μB (powder, for Mn, neutron diffraction).", "Measured on MnAlGe (Cu2Sb type, P4/nmm): ordered moment 1.7 μB (for Mn, M(I) site)."], "structure": {"cell": {"a": 4.275, "b": 5.292, "c": 8.549}, "sites": [["Mn", "4d", 0, 0.2456, 0], ["Al", "2a", 0, 0, 0.2545], ["Al", "2b", 0.5, 0, 0.4899], ["Ge", "2a", 0, 0, 0.7465], ["Ge", "2b", 0.5, 0, 0.0212]], "relaxed_in": "r²SCAN", "starting_structure": "a calculated one from the Alexandria database"}, "ground_state": {"method": "r²SCAN", "program": "dft", "energy_above_hull_meV_per_atom": 132, "magnetic_order": "antiferromagnetic"}, "notes_on_the_results": {"notes": ["In the calculated order, spins are parallel out to 2.69 Å, and opposed in all of the Mn–Mn pairs at 4.28 Å and in all at 5.00 Å. The real crystal's pattern can be another.", "It isn't an altermagnet, since a translation takes one spin's atoms to the other's, which makes the two spins' bands the same at every k-point. Of the orders that were searched, the best altermagnet lies 327 meV per Mn higher. That compares the best order of each sort on the structure and k-points of the search's rougher runs, and so leaves out what each gains by relaxing.", "The remaining notes are on the crystal's structure and ground state.", "Another structure of this formula, a measured one (COD 9008318) in space group P4/nmm, lies 112 meV per atom below the crystal."]}}